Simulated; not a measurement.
{"title": "On bare monoclinic HfO₂(-111), GaCl₃ converts the oxide: one Hf atom leaves with Cl ligands, and the rest of the reagent stays", "sort": "conversion", "process": "A model of a step in thermal atomic layer etching. Materials and reagents are varied systematically, so this pair needn't be a known or workable etch.", "surface": "bare monoclinic HfO₂(-111). The reacting atom is one of the top Hf atoms, chosen for its low coordination. It starts with 6 O as neighbours.", "notation": "Each energy is that of its equation's right side less the left, so it's negative where energy is released. What isn't in square brackets is a gas.", "series": [{"series": "On oxides, GaCl₃ converts the oxide: a metal atom leaves with Cl ligands, and the rest of the reagent stays", "what_changes": "the surface", "here": "bare monoclinic HfO₂(-111)"}, {"series": "On bare monoclinic HfO₂(-111), a reagent converts the oxide: one Hf atom leaves with Cl ligands, and the rest of the reagent stays", "what_changes": "the reagent", "here": "GaCl₃"}, {"series": "On bare monoclinic HfO₂(-111), MCl₃ converts the oxide: one Hf atom leaves with Cl ligands, and the rest of the reagent stays", "what_changes": "the central atom M", "here": "Ga"}], "method": {"slab": "The slab was cut from the bulk crystal, with 3 trilayers, of which the lowest is held. Its back is bare and relaxed. For this record DFT relaxed all but the 36 held atoms of the slab's 108 (Hf₃₆O₇₂), in a periodic cell of 11.87 by 12.09 Å at 114° (1.31 nm²) that is 27.5 Å high.", "dft": "Plane-wave PAW DFT in our DFT code, with a cutoff of 570 eV (around which the plane waves fade out), the Γ point alone, Gaussian smearing of 0.02 eV and a dipole correction. Each gas is one molecule in a box, at the same cutoff. Structures were converged on r²SCAN+rVV10's own forces, to 0.03 eV/Å unless a doubt says otherwise, by our optimiser, in which a learned potential only chooses the next point. Each energy is then a single point with a search for lower electronic states, magnetic ones included. The values in HSE06-D3(BJ), rev-vdW-DF2, RPBE and ωB97M-V are such single points on r²SCAN+rVV10's structures, and not those methods' own minima or saddles. RPBE has no dispersion term, so can put a state that dispersion binds, as it does a large adsorbed molecule, far too high.", "search": "Each changed surface was searched with the potential PET-MAD-S 1.6, learned from r²SCAN without spin, with D3(BJ) added, in 480 relaxations from random starts, short hot dynamics, ligands placed anew and hops of anions. Only forms in which every ligand is whole and bonded to some metal atom or the new centre, and no other metal atom has moved by over 1.6 Å, were counted. Those counts include a deeper search, from new starts and with more moves of anions, for the surface with 2 Ga in place of its Hf atom, and 2 Cl adsorbed. Molecules' shapes and spins were searched with the learned potential OrbMol-v2. DFT relaxed the lowest one or few of each, and its own lowest is given. A lower form may exist."}, "known_errors": ["This sort of step hasn't been checked against measurements on surfaces.", "A search with twice the effort and another seed led DFT to a form of one of the changed surfaces over 0.1 eV lower in 11 of 46 repeated cases (by up to 1.33 eV). Those repeats were made without any deeper search. On halides, slabs with 1.5 to 2.1 times the atoms changed 12 cases' energies by 0.076 eV on average (2.1% of their mean size), and by at most 0.22. VASP, on the same structures and where it found the same total moments, changed 26 cases' energies by 0.035 eV on average (1.3% of their mean size), and by at most 0.18. A finer k-mesh changed 24 cases' energies by 0.007 eV on average (0.2% of their mean size), and by at most 0.08.", "With two or more ligands on the atom, one search alone can miss a far lower form. ", "Molecules and crystals passed our check of the changes between like cases, against measured or tabulated enthalpies, which include the vibrations that these energies lack. r²SCAN+rVV10's mean errors, with their shares of the enthalpies' mean size, were 0.17 eV (5%) for 19 sublimations of halides, 0.10 eV (9%) for 13 gaseous dimers and adducts, 0.31 eV (33%) for 9 gas reactions that each exchange two to four F for Cl (half of it from InF₃ alone) and 0.33 eV (35%) for 4 reactions that form gaseous acetylacetonates. In the first two groups its values mostly lie above the enthalpies. On r²SCAN+rVV10's structures the four shares were 4, 8, 50 and 52% in HSE06-D3(BJ); 11, 10, 39 and 46% in rev-vdW-DF2; 43, 42, 41 and 53% in RPBE; 4, 5, 35 and 24% in ωB97M-V.", "Energies are electronic ones, extrapolated to no smearing, with no zero-point, thermal or entropy terms and no spin–orbit coupling. They hold for this slab and coverage, and the slab's size wasn't varied for this case.", "These are differences between minima. No barrier was calculated, nor any decomposition of the ligands, and each gas is the one written molecule, though some would condense or form larger ones.", "A conversion counts from the free reagent and the bare surface, so it includes the binding of all that stays. The merely adsorbed reagent may lie far lower, so a negative value doesn't show that the oxide is etched."], "values": [{"quantity": "energy of the conversion", "definition": "[the starting surface] + 2 GaCl₃ → [the surface with 2 Ga in place of its Hf atom, and 2 Cl adsorbed] + HfCl₄", "eV": {"r²SCAN+rVV10": -0.94, "HSE06-D3(BJ)": -0.9, "rev-vdW-DF2": -0.53, "RPBE": 0.27, "ωB97M-V": -0.76}, "agreement": "The 4 methods with dispersion agree on the sign, and span 0.41 eV, or 44% of r²SCAN+rVV10's value. RPBE, without dispersion, has the opposite sign to r²SCAN+rVV10."}], "states": {"about": "All of these are r²SCAN+rVV10's, unless a key names another method. An atom's number is its place in the cell, and a bonded neighbour is any atom within about 1.3 times the sum of the covalent radii. A slab's gap and edges are those of the whole thin slab at its k-points, surface states and underside included, so they aren't the material's own. Where a molecule has no bound empty level, its LUMO is a state of its box. The dipole is the whole cell's, and is positive where its positive end is on top. Numbers differ from state to state. Positions are those of the reacting atom, its ligands and their bonded neighbours, or of the atoms around a vacancy, with the vacuum along +z.", "each": [{"state": "the starting surface", "formula": "Hf₃₆O₇₂", "bonded_neighbours_Å": {"Hf99": "O106 1.97, O75 1.99, O96 2.11, O78 2.24, O102 2.26, O105 2.26"}, "bonds_that_tie_it_to_the_surface_Å": {"Hf99": [1.97, 1.99, 2.11, 2.24, 2.26, 2.26]}, "bader_charges_e": {"Hf99": 2.69}, "gap_eV": {"r²SCAN+rVV10": 4.56, "HSE06-D3(BJ)": 5.67}, "band_edges_from_the_vacuum_eV": {"r²SCAN+rVV10": {"highest_filled": -6.86, "lowest_empty": -2.3}, "HSE06-D3(BJ)": {"highest_filled": -7.54, "lowest_empty": -1.87}}, "dipole_e_Å": 0.0, "positions_Å": "O75 -0.26 2.71 12.28; O78 -3.05 3.57 12.62; O96 0.09 5.15 13.83; Hf99 -1.19 3.47 13.87; O102 -2.40 1.60 14.22; O105 -2.34 5.36 14.33; O106 0.33 2.60 14.77"}, {"state": "GaCl₃", "formula": "GaCl₃", "bonded_neighbours_Å": {"Ga1": "Cl4 2.10, Cl3 2.10, Cl2 2.10"}, "bader_charges_e": {"Ga1": 1.61, "Cl4": -0.54}}, {"state": "the surface with 2 Ga in place of its Hf atom, and 2 Cl adsorbed", "formula": "Ga₂Hf₃₅O₇₂Cl₂", "other_starts_relaxed_by_dft_lie_higher_by_eV": [0.23, 0.29, 0.33, 0.44], "bonded_neighbours_Å": {"Ga108": "O96 1.89, O75 1.90, O105 1.96, O78 2.03, O104 2.05", "Ga109": "O105 1.83, O101 1.88, Cl110 2.13, Cl111 2.22"}, "bonds_that_tie_it_to_the_surface_Å": {"Ga108": [1.89, 1.9, 1.96, 2.03, 2.05], "Ga109": [1.83, 1.88]}, "ligands'_bonds_to_metal_atoms_Å": ["Cl: Cl110–Ga109 2.13", "Cl: Cl111–Hf92 2.87, Cl111–Ga109 2.22"], "bader_charges_e": {"Ga108": 1.97, "Ga109": 1.79, "Cl110": -0.6, "Cl111": -0.64, "sum over the ligands": -1.23}, "gap_eV": {"r²SCAN+rVV10": 4.49, "HSE06-D3(BJ)": 5.58}, "band_edges_from_the_vacuum_eV": {"r²SCAN+rVV10": {"highest_filled": -7.39, "lowest_empty": -2.9}, "HSE06-D3(BJ)": {"highest_filled": -8.09, "lowest_empty": -2.5}}, "dipole_e_Å": -0.38, "positions_Å": "O75 -0.18 2.87 12.21; O78 -2.93 3.48 12.71; Hf92 -1.83 -0.56 13.68; O96 0.13 5.24 13.79; O101 -2.61 1.32 14.49; O104 -2.27 5.40 14.21; O105 -0.09 2.64 14.70; Ga108 -1.12 3.85 13.54; Ga109 -1.34 1.83 15.77; Cl110 -2.15 3.12 17.26; Cl111 -0.86 -0.25 16.37"}, {"state": "HfCl₄", "formula": "HfCl₄", "bonded_neighbours_Å": {"Hf1": "Cl5 2.30, Cl4 2.30, Cl2 2.30, Cl3 2.30"}, "bader_charges_e": {"Hf1": 2.39, "Cl2": -0.6, "Cl3": -0.6, "Cl4": -0.6, "Cl5": -0.6}, "homo_lumo_gap_eV": {"r²SCAN+rVV10": 5.88, "HSE06-D3(BJ)": 6.82}, "positions_Å": "Hf1 7.74 7.34 7.63; Cl2 6.15 6.39 6.27; Cl3 7.35 9.60 7.80; Cl4 7.63 6.39 9.72; Cl5 9.83 6.98 6.74"}]}, "run_times": ["r²SCAN+rVV10 relaxation in our DFT code, with the learned potential PET-MAD choosing the steps, 6 runs (108 to 111 atoms): 40 to 231 s each on 16 vCPUs (AMD EPYC, Intel Xeon).", "r²SCAN+rVV10 single point in our DFT code, with a search for lower electronic states, 6 runs (108 to 111 atoms): 88 to 221 s each on 16 vCPUs (AMD EPYC, Intel Xeon).", "search for low forms with the learned potential PET-MAD and D3(BJ), 3 runs (111 atoms): 1,664 to 2,576 s each on 16 vCPUs (AMD EPYC, Intel Xeon).", "search for low forms with the learned potential PET-MAD and D3(BJ), 2 runs (108 to 111 atoms): 1,807 to 2,414 s each on 32 vCPUs (AMD EPYC).", "rev-vdW-DF2 single point in our DFT code, with a search for lower electronic states, 2 runs (108 to 111 atoms): 42 to 94 s each on 16 vCPUs (AMD EPYC, Intel Xeon).", "RPBE single point in our DFT code, with a search for lower electronic states, 2 runs (108 to 111 atoms): 43 to 55 s each on 16 vCPUs (AMD EPYC).", "HSE06-D3(BJ) single point in our DFT code, with a search for lower electronic states (108 atoms): 19 s on one H200.", "ωB97M-V single point in our DFT code, with a search for lower electronic states (108 atoms): 45 s on one H200.", "search for a molecule's low forms with the learned potential OrbMol-v2, 2 runs (4 to 5 atoms): 9 to 20 s each on 8 vCPUs (AMD EPYC, Intel Xeon).", "r²SCAN+rVV10 relaxation of a molecule in our DFT code, with the learned potential OrbMol-v2 choosing the steps, 2 runs (4 to 5 atoms): 17 to 19 s each on 16 vCPUs (AMD EPYC).", "r²SCAN+rVV10 single point of a molecule in our DFT code, with a search for lower electronic states, 2 runs (4 to 5 atoms): 33 to 41 s each on 8 vCPUs (AMD EPYC).", "rev-vdW-DF2 single point of a molecule in our DFT code, with a search for lower electronic states, 2 runs (4 to 5 atoms): 19 to 23 s each on 8 vCPUs (AMD EPYC).", "RPBE single point of a molecule in our DFT code, with a search for lower electronic states, 2 runs (4 to 5 atoms): 12 s each on 8 vCPUs (AMD EPYC).", "HSE06-D3(BJ) single point of a molecule in our DFT code, with a search for lower electronic states (4 atoms): 27 s on 8 vCPUs (AMD EPYC).", "ωB97M-V single point of a molecule in our DFT code, with a search for lower electronic states (4 atoms): 56 s on 8 vCPUs (AMD EPYC).", "HSE06-D3(BJ) single point in our DFT code, with a search for lower electronic states (111 atoms): 23 s on one H100.", "ωB97M-V single point in our DFT code, with a search for lower electronic states (111 atoms): 56 s on one H100.", "HSE06-D3(BJ) single point of a molecule in our DFT code, with a search for lower electronic states (5 atoms): 12 s on one H100.", "ωB97M-V single point of a molecule in our DFT code, with a search for lower electronic states (5 atoms): 16 s on one H200."]}